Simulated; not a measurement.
{"property": "how strain changes a hop's barrier", "host": "bixbyite Sc2O3", "formula": "Sc2O3", "defect": "an interstitial Mn", "symbol": "Mn_i", "method": "Plane-wave PAW DFT, in a supercell of 160 sites with one k-point away from Γ, Gaussian smearing of 0.01 eV and no symmetry, at 0 K and without vibrations, dispersion or spin–orbit coupling. The starts are the lowest form and the highest saddle of the lowest path for long-range travel that a search with elastic bands had found in r²SCAN, without strain and with an older build. r²SCAN relaxed the atoms to 0.005 eV/Å without strain, and to 0.01 at each strain of the series. The saddle, to twice those forces, came from a minimum-mode search that tested its curvature and order once but not its ends, and was mostly followed by relaxations across that mode and our own Newton steps along it. HSE06 and PBEsol each moved the atoms again, without strain. Each method has its own lattice and elastic constants, and its cutoff's middle is 570 eV in r²SCAN, 510 eV in HSE06 and 510 eV in PBEsol. Each relaxed cell was searched for lower electronic states, with an open shell's net spin held. A strained one starts from the unstrained structure and magnetic order, so another form may come lower under strain. Dipoles come from the stress less the perfect supercell's, averaged over the defect's own symmetry. Charged formation energies have Kumagai and Oba's correction, with r²SCAN's static permittivity and its slope in the strain. Their dipoles take the band edge's own slope, in place of the program's estimated offset. A barrier is a plain difference of energies.", "known_error": "This kind missed its check against measurements. The main methods missed five measured migration volumes, all small, by 93% of their mean size on average. Only one was in a host with a gap, germanium, where r²SCAN has the right sign but over twice the size. No saddle's anisotropy was checked. A migration volume can depend on the supercell's size, mostly in oxides and Ge. In r²SCAN a larger supercell changed 13 of 77 migration volumes by over 10% and 0.5 Å³, with a median of 19% among those. Ten of them were among the 32 in oxides, and two among the five in Ge.", "definitions": "Strain and stress are positive in tension. The conventional cell's a lies along x and its b in the plane of x and y, and tensors are listed as xx, yy, zz, yz, xz and xy. The elastic dipole is minus the formation energy's slope in the strain, with the atoms' chemical potentials fixed. The relaxation volume is that energy's slope in the pressure, where 1 Å³ is 6.24 meV/GPa. It's the crystal's change of volume at a fixed number of sites. An atom's listed neighbours are only its nearest, and may leave out bonds that are over about a tenth longer. A charged defect's values depend on where its electrons go, and have the Fermi level tied to the valence band's top unless they name the conduction band. Where a strain splits either edge, dipoles and slopes take its mean. The barrier is the saddle's energy over the lowest form's, which needn't lie beside it, and leaves out the defect's formation. The migration dipole is the saddle's less the mean over the lowest form's orientations, and a positive migration volume means that pressure raises the barrier. Under biaxial strain the crystal is a film on the named plane with a free face, and under uniaxial stress a bar along the named direction with free sides, both by linear elasticity. Slopes are for the printed orientation under each equivalent plane or direction. The series takes at each sign the one that lowers the energy most, as if the defect could turn, and does so for the form and the saddle separately, so it gives the easiest copy of this hop, which needn't be enough for long-range travel. The barrier's slopes hold only while a strain splits the lowest form's orientations by less than kT.", "notes": ["This charge needn't be the stable one at a given Fermi level.", "The series changes the barrier by more than the margin at which the search met another form. No such rival was strained, so at the larger strains this needn't be the barrier to travel.", "All the methods share a supercell and k-point that needn't have the host's symmetry. Where an unpaired electron has nearly equal orbitals to choose from, that can pick one or turn the dipole."], "host_crystal": {"space_group": "Ia-3", "a_b_c_Å": {"r²SCAN": [9.834, 9.834, 9.834], "HSE06": [9.825, 9.825, 9.825], "PBEsol": [9.788, 9.788, 9.788]}, "volume_per_atom_Å3": {"r²SCAN": 11.89, "HSE06": 11.85, "PBEsol": 11.72}, "bulk_modulus_GPa": {"r²SCAN": 182, "HSE06": 182, "PBEsol": 179}, "elastic_constants_in_r²SCAN_GPa": {"C11": 288, "C12": 129, "C44": 93}, "band_gap_eV": {"r²SCAN": 4.44, "HSE06": 5.71, "PBEsol": 3.86}, "gap_under_pressure_meV_per_GPa": {"r²SCAN": 8.3, "HSE06": 8.1, "PBEsol": 6.1}}, "lowest_form": {"charge": 2, "net_spin_μB": 5, "structure_in_r²SCAN": {"point_group_within_0.04_Å": "3", "in_words": "One Mn lies between the sites, with 6 O at 2.10 to 2.20 Å and 4 Sc at 2.56 to 2.58 Å. The host's other largest moves are Sc by 0.43 Å. The largest moments, in μB, are 4.25 on Mn.", "nearest_atoms_Å": ["Mn 0.00 0.00 0.00", "O 0.11 -2.10 -0.04", "O -2.10 0.04 -0.11", "O 0.04 0.11 2.10", "O 2.18 -0.27 -0.07", "O -0.27 0.07 -2.18", "O 0.07 2.18 0.27", "Sc -1.48 -1.48 1.48", "Sc 1.36 -1.36 -1.73", "Sc -1.36 1.73 -1.36", "Sc 1.73 1.36 1.36"]}, "Bader_charges_and_volumes_in_r²SCAN": "Mn +1.41 e and 8.8 Å³; the perfect host's O -1.40 e and 14.1 Å³; the perfect host's Sc +2.10 e and 8.6 Å³", "elastic_dipole_eV": {"r²SCAN": [10.3, 10.3, 10.3, -0.7, -0.7, 0.7], "HSE06": [10.6, 10.6, 10.6, -0.7, -0.7, 0.7], "PBEsol": [9.9, 9.9, 9.9, -0.7, -0.7, 0.7]}, "relaxation_volume_Å3": {"r²SCAN": 9.1, "HSE06": 9.3, "PBEsol": 8.8}, "relaxation_volume_with_the_Fermi_level_at_the_conduction_band_Å3": {"r²SCAN": 11.7, "HSE06": 11.9, "PBEsol": 10.8}}, "saddle": {"charge": 2, "net_spin_μB": 5, "structure_in_r²SCAN": {"point_group_within_0.04_Å": "1", "in_words": "One Mn lies between the sites, with 3 O at 1.84 to 1.90 Å and 2 Sc at 2.52 to 2.59 Å. The host's other largest moves are Sc by 0.56 Å. The largest moments, in μB, are 4.09 on Mn, 0.14 on O, 0.13 on O and 0.11 on O.", "nearest_atoms_Å": ["Mn 0.00 0.00 0.00", "O 0.34 1.53 0.97", "O 0.63 -1.01 -1.47", "O -1.62 -0.52 0.85", "Sc 2.33 0.58 -0.75", "Sc -1.04 -2.30 -0.59"]}, "Bader_charges_and_volumes_in_r²SCAN": "Mn +1.30 e and 10.2 Å³", "elastic_dipole_eV": {"r²SCAN": [12.4, 17.1, 18.3, 4.3, -3.3, 3.2], "HSE06": [12.5, 17.3, 18.8, 4.7, -3.6, 3.6], "PBEsol": [12.0, 16.2, 17.4, 3.8, -3.1, 3.1]}, "relaxation_volume_Å3": {"r²SCAN": 14.0, "HSE06": 14.2, "PBEsol": 13.6}, "relaxation_volume_with_the_Fermi_level_at_the_conduction_band_Å3": {"r²SCAN": 16.6, "HSE06": 16.8, "PBEsol": 15.6}}, "hop": {"largest_moves_between_its_ends": "Mn by (1.2, -1.2, 1.1) Å", "barrier_eV": {"r²SCAN": 1.01, "HSE06": 1.12, "PBEsol": 0.78}, "migration_dipole_eV": {"r²SCAN": [2.0, 6.7, 8.0, 4.3, -3.3, 3.2], "HSE06": [1.9, 6.7, 8.2, 4.7, -3.6, 3.6], "PBEsol": [2.1, 6.3, 7.5, 3.8, -3.1, 3.1]}, "migration_volume_Å3": {"r²SCAN": 4.9, "HSE06": 4.9, "PBEsol": 4.7}, "slopes_of_the_barrier": {"meV_per_%_of_biaxial_strain": {"(0 0 1)": {"r²SCAN": -15, "HSE06": -15, "PBEsol": -16}, "(0 1 0)": {"r²SCAN": -40, "HSE06": -42, "PBEsol": -38}, "(1 0 0)": {"r²SCAN": -129, "HSE06": -132, "PBEsol": -118}}, "meV_per_%_of_strain_under_uniaxial_stress": {"[1 1 0]": {"r²SCAN": -45, "HSE06": -50, "PBEsol": -44}, "[1 -1 0]": {"r²SCAN": 33, "HSE06": 39, "PBEsol": 32}, "[1 0 -1]": {"r²SCAN": -56, "HSE06": -61, "PBEsol": -52}, "[1 0 1]": {"r²SCAN": 26, "HSE06": 29, "PBEsol": 24}, "[0 1 -1]": {"r²SCAN": 4, "HSE06": 7, "PBEsol": 2}, "[0 1 1]": {"r²SCAN": -102, "HSE06": -108, "PBEsol": -92}}}, "classical_rates_with_an_assumed_prefactor_of_1e13_per_s": {"at_400_°C": {"log10_of_hops_per_s": {"r²SCAN": 5.4, "HSE06": 4.6, "PBEsol": 7.2}, "factor_at_1_GPa_of_pressure": {"r²SCAN": 0.59, "HSE06": 0.59, "PBEsol": 0.6}, "range_of_the_methods_in_decades": 2.5}}}, "agreement_of_the_methods": "Each of the defect's volumes and slopes has 3 methods. Of the 13 that aren't close to zero, they agree on every sign, and their range is a median 9% of the largest size.", "series_in_r²SCAN": {"hydrostatic_pressure": {"volume_change_%": [-1.5, 0.0, 1.5], "pressure_GPa": [2.83, 0.0, -2.64], "lowest_form": {"mean_distance_from_Mn_to_its_6_nearest_O_Å": [2.138, 2.148, 2.158]}, "saddle": {"mean_distance_from_Mn_to_its_3_nearest_O_Å": [1.873, 1.878, 1.883]}, "barrier_eV": [1.098, 1.014, 0.931]}, "biaxial_strain_on_(0 0 1)_unless_another_is_named": {"strain_%": [-2.0, -1.0, 0.0, 1.0, 2.0], "stress_GPa": [-6.42, -3.11, 0.0, 2.92, 5.64], "volume_change_per_unit_strain": 1.1, "lowest_form": {"mean_distance_from_Mn_to_its_6_nearest_O_Å": [2.136, 2.141, 2.148, 2.156, 2.166]}, "saddle": {"plane": ["(0 0 1)", "(0 0 1)", null, "(1 0 0)", "(1 0 0)"], "mean_distance_from_Mn_to_its_3_nearest_O_Å": [1.88, 1.878, 1.878, 1.888, 1.899]}, "barrier_eV": [1.037, 1.027, 1.014, 0.879, 0.735]}, "uniaxial_stress_along_[1 1 0]_unless_another_is_named": {"strain_%": [-1.0, 0.0, 1.0], "stress_GPa": [-2.34, 0.0, 2.25], "volume_change_per_unit_strain": 0.42, "lowest_form": {"direction": ["[1 -1 0]", null, "[1 1 0]"], "mean_distance_from_Mn_to_its_6_nearest_O_Å": [2.146, 2.148, 2.151]}, "saddle": {"direction": ["[1 -1 0]", null, "[0 1 1]"], "mean_distance_from_Mn_to_its_3_nearest_O_Å": [1.877, 1.878, 1.884]}, "barrier_eV": [0.986, 1.014, 0.919]}}, "run_times": ["r²SCAN relaxation and search for lower states of the perfect supercell, in the DFT code (160 atoms): 311 s on 8 vCPUs (AMD EPYC).", "r²SCAN relaxation and search for lower states, in the DFT code (161 atoms): 433 s on 8 vCPUs (AMD EPYC 9755).", "r²SCAN relaxations and searches for lower states under strain of the perfect supercell, in the DFT code, 6 runs (160 atoms): 551 to 1,121 s each on 8 vCPUs (AMD EPYC).", "r²SCAN relaxations and searches for lower states under strain, in the DFT code (161 atoms): 4,070 s on 8 vCPUs (AMD EPYC 9755).", "r²SCAN saddle search and search for lower states, in the DFT code (161 atoms): 2,495 s on 8 vCPUs (AMD EPYC 9755).", "r²SCAN saddle searches and searches for lower states under strain, in the DFT code (161 atoms): 5,518 s on 8 vCPUs (AMD EPYC 9755).", "HSE06 relaxation and search for lower states of the perfect supercell, in the DFT code (160 atoms): 33 s on one H200.", "HSE06 relaxation and search for lower states, in the DFT code (161 atoms): 32 s on one H100.", "HSE06 saddle search and search for lower states, in the DFT code (161 atoms): 47 s on one H100.", "PBEsol relaxation and search for lower states of the perfect supercell, in the DFT code (160 atoms): 114 s on 8 vCPUs (AMD EPYC).", "PBEsol relaxation and search for lower states, in the DFT code (161 atoms): 272 s on 8 vCPUs (AMD EPYC 9755).", "PBEsol saddle search and search for lower states, in the DFT code (161 atoms): 412 s on 8 vCPUs (AMD EPYC 9755)."]}